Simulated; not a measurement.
{"conductor": "Ru (hcp)", "boundary": "(11-21)[1-100] symmetric tilt boundary", "disorientation_deg": 35, "guest": "Zn", "series": ["The resistance that guests add to the (11-21)[1-100] symmetric tilt boundary of Ru (hcp)", "The resistance that Zn adds to conductors' grain boundaries"], "method": "Landauer transmission at zero bias between two semi-infinite perfect crystals, from plane-wave PAW DFT in our DFT code, in r²SCAN, PBEsol and LAK (the meta-GGA of Lebeda, Aschebrock and Kümmel), all on one structure. The junction's potential comes from a slab of 77 atoms, with about 15 Å or more of each crystal, k-points that span 38 Å or more, a Gaussian smearing of 0.1 eV and no search for lower electronic states. Each crystal's potential comes from a bulk run of its own. The plane waves fade out smoothly around 450 eV in r²SCAN, 360 eV in PBEsol and 570 eV in LAK. The conductance per area, G, is averaged over the electrons' energies at 300 K, with the atoms at rest, and is summed over 711 inequivalent k-points in r²SCAN, which the program refined. With G₁ and G₂ the perfect crystals' ballistic conductances, the specific resistance is 1/G − (1/G₁ + 1/G₂)/2, a formula that takes the arriving electrons' directions to be randomised. 1 fΩ m² is 10⁻¹⁵ Ω m². Those sizes and methods are of the cell with 4.77 guests per nm². The clean boundary has the same cutoffs, in its own repeat.", "structure_found_by": "The clean boundary is flat, ordered and at 0 K. 2,897 trials on interatomic potentials, ranked by the learned potential PET-MAD, proposed its forms. r²SCAN relaxed the best in a periodic bicrystal, whose boundaries are about 13 Å apart, and this is the lowest that ended soundly, or the simplest that ties with it. It was then set between two perfect crystals at r²SCAN's lattice, which were held at the offset of that bicrystal's grains, and r²SCAN relaxed the 20 Å between them again, in a slab with about 7 Å or more of each. At 1.19 guests per nm², a learned potential proposed the guest's sites, r²SCAN relaxed 6 of them, and the lowest sound one was taken. Each denser cell starts from that site in a smaller repeat, with no new search, so it needn't be the lowest form at its coverage, and whether it would form wasn't calculated. Every cell was relaxed as a bicrystal with guests at one of its two boundaries, whose grains could part and slide, and then between perfect crystals as the clean one was. The guests are an ordered array, and not a random one. The dilute guest had no moment over 0.1 μB, so no cell has spin.", "tests": "On 15 ordered grain boundaries in 11 conductors, 25 Å of each crystal in the slab changed the resistance by at most 0.5%. Relaxing a region about 10 Å thicker around each of those boundaries changed its resistance by at most 2%. As a second code, SIESTA with TBtrans repeated 200 of our smaller ordered boundaries in PBEsol, on the same structures and by the same formula. Of those, 95 had a guest, and 183 were drawn at random. It gave no result on 2 more. Our DFT code's whole resistance differed from SIESTA's by a median 1.3%, and by at most 20%. In seven null tests, in which the guest was the host's own atom in a shaken supercell, the resistance came within 1.5% of the clean boundary's, and our margin for a real change is twice that. Without the refined run, what the guests add in the main method moved by a median 0.2% of the clean boundary's resistance, and by at most 3%, in 51 cells of 19 cases. A null test at copper's coherent twin was then 3.6% off, so without that run the margin is 7% at a boundary that reflects under a tenth.", "lab_check": "We found no usable measurement of what a known amount of an impurity adds to a boundary's resistance. On elemental metals' clean boundaries this method missed its lab check, as in earlier studies, since real polycrystals resisted up to several times as much.", "the_dilute_site": {"about": "In r²SCAN, PBEsol and RPBE, on r²SCAN's structures, scaled to each method's lattice, at a fixed length and at 0 K. A negative energy favours the boundary over the guest's lowest site in the bulk. In 20 tests, twice the area moved such an energy by about 0.04 eV on average (3 to 6% of the mean size), and by 0.2 eV at most. The lab check above isn't of these energies.", "sort": "in place of Ru", "distance_from_the_boundary's_plane_A": 0.69}, "by_coverage": [{"guests_per_nm2": 1.19, "guests'_spacing_along_their_rows_and_between_those_A": [9.4, 9.0], "doubts": ["Some of these results are doubtful; see the notes after them."], "results": {"r²SCAN": {"specific_resistance_fOhm_m2": 0.484, "conductance_per_fOhm_m2": 0.8905, "perfect_crystal's_ballistic_conductance_per_fOhm_m2": 1.57, "percent_of_channels_reflected": 43.1, "program's_estimate_of_the_k_sum's_error_in_the_conductance_percent": 0.9}, "PBEsol": {"specific_resistance_fOhm_m2": 0.486, "conductance_per_fOhm_m2": 0.8876, "perfect_crystal's_ballistic_conductance_per_fOhm_m2": 1.56, "percent_of_channels_reflected": 43.1, "program's_estimate_of_the_k_sum's_error_in_the_conductance_percent": 0.9}, "LAK": {"specific_resistance_fOhm_m2": 0.487, "conductance_per_fOhm_m2": 0.8894, "perfect_crystal's_ballistic_conductance_per_fOhm_m2": 1.57, "percent_of_channels_reflected": 43.3, "program's_estimate_of_the_k_sum's_error_in_the_conductance_percent": 0.9}}, "clean_boundary's_specific_resistance_fOhm_m2": {"r²SCAN": 0.396, "PBEsol": 0.398, "LAK": 0.398}, "added_resistance_fOhm_m2": {"r²SCAN": 0.088, "PBEsol": 0.088, "LAK": 0.089}, "added_as_percent_of_the_clean": {"r²SCAN": 22, "PBEsol": 22, "LAK": 22}, "agreement": "All 3 methods with a value have it raise the resistance, by 22%.", "in_r²SCAN": {"guest's_neighbours_within_1.25_times_its_shortest_bonds_A": {"Ru": [2.54, 2.57, 2.57, 2.65, 2.66, 2.68, 2.7, 2.71, 2.73, 2.8, 2.95, 3.17]}, "widening_over_the_clean_boundary_A": -0.01, "grains'_slide_from_the_start_A": 0.15, "largest_change_in_a_distance_under_3.5_A_from_the_start_A": 0.19, "guest's_Bader_charge_e": 0.31}, "notes_on_the_results": {"doubts": ["In r²SCAN and PBEsol and LAK this cell or the clean one lacks the second, refined self-consistent run, so their difference is less sure."]}}, {"guests_per_nm2": 2.39, "guests'_spacing_along_their_rows_and_between_those_A": [5.0, 8.3], "doubts": ["Some of these results are doubtful; see the notes after them."], "results": {"r²SCAN": {"specific_resistance_fOhm_m2": 0.517, "conductance_per_fOhm_m2": 0.8655, "perfect_crystal's_ballistic_conductance_per_fOhm_m2": 1.57, "percent_of_channels_reflected": 44.8, "program's_estimate_of_the_k_sum's_error_in_the_conductance_percent": 0.8}, "PBEsol": {"specific_resistance_fOhm_m2": 0.518, "conductance_per_fOhm_m2": 0.8628, "perfect_crystal's_ballistic_conductance_per_fOhm_m2": 1.56, "percent_of_channels_reflected": 44.7, "program's_estimate_of_the_k_sum's_error_in_the_conductance_percent": 0.8}, "LAK": {"specific_resistance_fOhm_m2": 0.519, "conductance_per_fOhm_m2": 0.8658, "perfect_crystal's_ballistic_conductance_per_fOhm_m2": 1.57, "percent_of_channels_reflected": 44.9, "program's_estimate_of_the_k_sum's_error_in_the_conductance_percent": 0.8}}, "clean_boundary's_specific_resistance_fOhm_m2": {"r²SCAN": 0.396, "PBEsol": 0.398, "LAK": 0.398}, "added_resistance_fOhm_m2": {"r²SCAN": 0.121, "PBEsol": 0.121, "LAK": 0.121}, "added_as_percent_of_the_clean": {"r²SCAN": 31, "PBEsol": 30, "LAK": 30}, "agreement": "All 3 methods with a value have it raise the resistance, by 30% to 31%.", "in_r²SCAN": {"guest's_neighbours_within_1.25_times_its_shortest_bonds_A": {"Ru": [2.52, 2.55, 2.58, 2.61, 2.67, 2.68, 2.69, 2.7, 2.72, 2.84, 2.96, 3.12]}, "widening_over_the_clean_boundary_A": -0.01, "grains'_slide_from_the_start_A": 0.12, "largest_change_in_a_distance_under_3.5_A_from_the_start_A": 0.14, "guest's_Bader_charge_e": 0.32}, "notes_on_the_results": {"doubts": ["In r²SCAN and PBEsol and LAK this cell or the clean one lacks the second, refined self-consistent run, so their difference is less sure."]}}, {"guests_per_nm2": 4.77, "guests'_spacing_along_their_rows_and_between_those_A": [4.7, 4.5], "doubts": ["Some of these results are doubtful; see the notes after them."], "results": {"r²SCAN": {"specific_resistance_fOhm_m2": 0.624, "conductance_per_fOhm_m2": 0.7934, "perfect_crystal's_ballistic_conductance_per_fOhm_m2": 1.57, "percent_of_channels_reflected": 49.5, "program's_estimate_of_the_k_sum's_error_in_the_conductance_percent": 0.7}, "PBEsol": {"specific_resistance_fOhm_m2": 0.627, "conductance_per_fOhm_m2": 0.7901, "perfect_crystal's_ballistic_conductance_per_fOhm_m2": 1.56, "percent_of_channels_reflected": 49.5, "program's_estimate_of_the_k_sum's_error_in_the_conductance_percent": 0.8}, "LAK": {"specific_resistance_fOhm_m2": 0.626, "conductance_per_fOhm_m2": 0.7926, "perfect_crystal's_ballistic_conductance_per_fOhm_m2": 1.57, "percent_of_channels_reflected": 49.6, "program's_estimate_of_the_k_sum's_error_in_the_conductance_percent": 0.8}}, "clean_boundary's_specific_resistance_fOhm_m2": {"r²SCAN": 0.396, "PBEsol": 0.398, "LAK": 0.398}, "added_resistance_fOhm_m2": {"r²SCAN": 0.228, "PBEsol": 0.229, "LAK": 0.229}, "added_as_percent_of_the_clean": {"r²SCAN": 58, "PBEsol": 58, "LAK": 57}, "agreement": "All 3 methods with a value have it raise the resistance, by 57% to 58%.", "in_r²SCAN": {"guest's_neighbours_within_1.25_times_its_shortest_bonds_A": {"Ru": [2.47, 2.47, 2.57, 2.58, 2.64, 2.65, 2.72, 2.72, 2.83, 2.84, 2.98, 2.98]}, "widening_over_the_clean_boundary_A": -0.04, "grains'_slide_from_the_start_A": 0.46, "largest_change_in_a_distance_under_3.5_A_from_the_start_A": 0.44, "guest's_Bader_charge_e": 0.33}, "notes_on_the_results": {"doubts": ["From its start at the searched site the grains slid by 0.5 Å, and neighbours' distances changed by up to 0.4 Å. So the boundary has changed its form, and the added resistance includes that.", "In r²SCAN and PBEsol and LAK this cell or the clean one lacks the second, refined self-consistent run, so their difference is less sure."]}}], "the_boundary": {"about": "In r²SCAN, for the clean boundary in the periodic bicrystal. A bond joins atoms within 3.24 Å. An atom is disturbed if its neighbours lie, as a root mean square, over a tenth of the shortest bond from their places in either grain.", "lattice_constants_A": [2.704, 2.704, 4.262], "energy_J_m2": 0.995, "excess_volume_A3_per_A2": 0.05, "repeat's_area_A2": 20.9, "the_boundary's_plane_is": "no mirror or glide plane", "disturbed_atoms_per_nm2": 23.9, "net_bonds_missing_per_nm2": 0.0, "shortest_distances_A": {"bicrystal": {"Ru–Ru": 2.52}, "bulk": {"Ru–Ru": 2.64}}}, "structure_at_4.77_guests_per_nm2": {"guest's_place_among_the_atoms_between_counted_from_0": 14, "repeat_in_the_plane_A": [[4.6836, 0.0, 0.0], [-2.3418, 4.4716, 0.0]], "lower_crystal": {"fills_the_heights_below_A": 2.926, "vectors_A": [[4.6836, 0.0, 0.0], [-2.3418, 4.4716, 0.0], [-2.3418, 0.4088, 1.2888]], "atoms_A": [["Ru", 0.959, 2.026, 5.826], ["Ru", 2.52, -0.005, 6.47]]}, "atoms_between_A": [["Ru", 0.956, 1.21, 3.251], ["Ru", 0.175, 3.653, 3.895], ["Ru", 3.298, 1.621, 4.538], ["Ru", 2.518, 4.06, 5.184], ["Ru", 0.958, 2.03, 5.826], ["Ru", 2.518, 0.0, 6.465], ["Ru", 3.298, 2.443, 7.121], ["Ru", 0.173, 0.406, 7.753], ["Ru", 0.951, 2.851, 8.407], ["Ru", 2.515, 0.82, 9.055], ["Ru", -1.353, 3.264, 9.677], ["Ru", 0.147, 1.225, 10.332], ["Ru", 0.987, 3.629, 10.95], ["Ru", 2.515, 1.676, 11.623], ["Zn", -1.06, 3.989, 12.28], ["Ru", 0.056, 1.684, 12.939], ["Ru", 1.578, 3.643, 13.612], ["Ru", 2.42, 1.238, 14.231], ["Ru", -0.765, 3.276, 14.886], ["Ru", 0.052, 0.834, 15.509], ["Ru", 1.614, 2.866, 16.156], ["Ru", 2.392, 0.422, 16.807], ["Ru", -0.732, 2.461, 17.439], ["Ru", 0.047, 0.017, 18.097], ["Ru", 1.609, 2.046, 18.739], ["Ru", 0.047, 4.076, 19.381], ["Ru", -0.733, 1.637, 20.027], ["Ru", 2.389, 3.67, 20.666], ["Ru", 1.609, 1.23, 21.31], ["Ru", 0.046, 3.262, 21.957], ["Ru", 3.952, 0.819, 22.602]], "upper_crystal": {"fills_the_heights_above_A": 22.925, "vectors_A": [[-4.6836, 0.0, 0.0], [2.3418, -4.4716, 0.0], [2.3418, -0.4088, 1.2888]], "atoms_A": [["Ru", 3.949, -2.426, 18.737], ["Ru", 2.388, -0.394, 19.381]]}}, "run_times": ["r²SCAN relaxation between two leads, in our DFT code (53 atoms): 9 s on one H200.", "r²SCAN relaxation of a bicrystal and its third vector, in our DFT code, 2 runs (80 to 160 atoms): 324 to 451 s each on 32 vCPUs (AMD EPYC, Intel Xeon).", "r²SCAN relaxation of a bicrystal and its third vector, in our DFT code, 2 runs (80 to 160 atoms): 14 to 18 s each on one H200.", "r²SCAN relaxation between two leads, in our DFT code, 3 runs (53 to 212 atoms): 45 to 809 s each on 32 vCPUs (AMD EPYC, Intel Xeon).", "r²SCAN transmission in our DFT code, 3 runs (77 to 308 atoms): 571 to 18,666 s each on 32 vCPUs (AMD EPYC, Intel Xeon).", "PBEsol transmission in our DFT code, 4 runs (77 to 308 atoms): 404 to 7,195 s each on 32 vCPUs (AMD EPYC, Intel Xeon).", "LAK transmission in our DFT code, 4 runs (77 to 308 atoms): 670 to 13,726 s each on 32 vCPUs (AMD EPYC).", "r²SCAN transmission in our DFT code (77 atoms): 71 s on one H100.", "r²SCAN relaxation of a bicrystal and its third vector, in our DFT code, 2 runs (40 atoms): 38 to 65 s each on 16 vCPUs (AMD EPYC)."]}